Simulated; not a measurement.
{"formula": "Sr3MgOs2O9", "space_group": "P-3m1", "property": "Bader charges", "method": {"name": "r²SCAN, with Bader's analysis of the density", "program": "our DFT code", "known_error": "In our tests on over 100 crystals, our DFT code's and VASP's mean charges of an element differed by 0.01 e in the median, and by about 0.3 e at most, in perchlorates, where our DFT code's match a calculation with all the electrons."}, "notes": ["Sites are numbered by element in the order of the structure's list, and are given only where an element's atoms differ by 0.05 e or more.", "A Bader charge is not an oxidation state: in a salt it's usually smaller, and in an alloy it also counts how the atoms share the space.", "Our own script averages the atoms' charges, and gives any maximum of the density on a bond between two like atoms of a non-metal or metalloid to those atoms.", "The values leave out spin–orbit coupling.", "The remaining notes are on the crystal's structure and ground state.", "With spin–orbit coupling a gap in r²SCAN is usually too narrow, so it needn't be nearer the real one than the gap without.", "The magnetic orders were compared without spin–orbit coupling, which is strong on Os, and can change which is lowest.", "r²SCAN can choose the wrong magnetic order, or give one to a crystal that really has none."], "caution": "The crystal's structure or ground state is in some doubt; see the notes after the results.", "values": {"mean_charges_e": {"Sr": 1.64, "Mg": 1.77, "Os": 2.32, "O": -1.26}, "charges_of_unlike_sites_e": {"O1": -1.22, "O2": -1.28}, "mean_basin_volumes_Å3": {"Sr": 15.9, "Mg": 4.3, "Os": 10.3, "O": 12.5}}, "structure": {"cell": {"a": 5.582, "c": 6.839}, "sites": [["Sr", "1a", 0, 0, 0], ["Sr", "2d", "1/3", "2/3", 0.345], ["Mg", "1b", 0, 0, 0.5], ["Os", "2d", "1/3", "2/3", 0.8322], ["O", "3e", 0.5, 0, 0], ["O", "6i", 0.1712, 0.8288, 0.6726]], "relaxed_in": "r²SCAN", "starting_structure": "a calculated one from the Alexandria database"}, "ground_state": {"method": "r²SCAN", "program": "our DFT code", "energy_above_hull_meV_per_atom": 0, "magnetic_order": "antiferromagnetic"}, "notes_on_the_results": {"notes": ["The remaining notes are on the crystal's structure and ground state.", "Without a U, the gap in r²SCAN of a compound with moments on an open d shell can be several times too narrow."]}, "run_times": {"this_property": ["Our DFT code, r²SCAN single point with Bader charges (15 atoms, 288 k-points, spin-polarised): 27 s on 16 vCPUs (Intel Xeon)."]}}